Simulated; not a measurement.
{"formula": "NaNpSe2", "space_group": "R-3m", "property": "Bader charges", "method": {"name": "r²SCAN+rVV10, with Bader's analysis of the density", "program": "our DFT code", "known_error": "In our tests on over 100 crystals, our DFT code's and VASP's mean charges of an element differed by 0.01 e in the median, and by about 0.3 e at most, in perchlorates, where our DFT code's match a calculation with all the electrons."}, "notes": ["A Bader charge is not an oxidation state: in a salt it's usually smaller, and in an alloy it also counts how the atoms share the space.", "Our own script averages the atoms' charges, and gives any maximum of the density on a bond between two like atoms of a non-metal or metalloid to those atoms.", "The values leave out spin–orbit coupling.", "The remaining notes are on the crystal's structure and ground state.", "A partly filled 5f shell has several states in r²SCAN, and a calculation can end in one that is up to 0.1 eV per atom above the lowest, with another gap and another ranking of the magnetic orders.", "The ground state's moments on neptunium are the spins alone, without the orbital moments that spin–orbit coupling brings. The real moments on neptunium, and their order, may be quite different, or they may vanish.", "r²SCAN puts the filled 5f levels of neptunium too high and the empty ones too low, so the real gap may be much wider than r²SCAN's.", "The ground state's two gaps alone don't show whether spin–orbit coupling has inverted the bands.", "With spin–orbit coupling a gap in r²SCAN+rVV10 is usually too narrow, unless the bands are inverted, so it needn't be nearer the real one than the gap without.", "r²SCAN+rVV10 can choose the wrong magnetic order, or give one to a crystal that really has none."], "caution": "The crystal's structure or ground state is in some doubt; see the notes after the results.", "structure": {"cell": {"a": 4.235, "c": 20.599}, "sites": [["Na", "3a", 0, 0, 0], ["Np", "3b", 0, 0, 0.5], ["Se", "6c", 0, 0, 0.2464]], "relaxed_in": "r²SCAN+rVV10", "starting_structure": "a calculated one from the Alexandria database"}, "values": {"mean_charges_e": {"Na": 0.86, "Np": 1.78, "Se": -1.32}, "mean_basin_volumes_Å3": {"Na": 9.6, "Np": 22.1, "Se": 37.5}}, "ground_state": {"method": "r²SCAN+rVV10", "program": "our DFT code", "energy_above_hull_meV_per_atom": 0, "magnetic_order": "ferromagnetic", "kind_of_order_is_decided_in_this_method": false}, "notes_on_the_results": {"notes": ["The remaining notes are on the crystal's structure and ground state.", "The magnetic order is undecided, since the lowest states are too close to rank with confidence."]}, "run_times": {"this_property": ["Our DFT code, r²SCAN+rVV10 single point with Bader charges (4 atoms, 375 k-points, spin-polarised): 3.0 min on 4 vCPUs (Intel Xeon)."]}}